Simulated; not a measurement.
{"formula": "TmNi2B2C", "space_group": "I4/mmm", "property": "the elastic constants, and the bulk, shear and Young's moduli, in HSE06", "method": {"name": "small strains in HSE06, starting from the crystal as relaxed in HSE06", "program": "dft", "run_in": "HSE06", "in_general": "The crystal is relaxed in HSE06, with D3 dispersion if its ground state is in HSE06+D3 or has layers, chains or molecules, and strained slightly along each independent direction, in its magnetic order. Each cell's atoms are relaxed on a coarse k-mesh, and r²SCAN's change of stress on a fine one corrects for that, except in magnetic, correlated or nearly gapless insulators. The moduli are Hill's means at 0 K. The DFT code relaxes the crystal and each strained cell's atoms, and gives the stresses. Our own scripts combine them and fit the constants.", "caveats": ["Those differ slightly, which adds to the error of any difference between the runs, and can by itself fail a check.", "Our PAW files hold the 4f electrons of Tm in the core, as those of a trivalent ion, so its 4f moments and levels are left out unless a method treats that shell by name."]}, "values": {"bulk_modulus_in_HSE06_in_GPa": 199, "shear_modulus_in_HSE06_in_GPa": 76, "Young's_modulus_in_HSE06_in_GPa": 202}, "structure": {"cell": {"a": 3.484, "c": 10.309}, "sites": [["Tm", "2a", 0, 0, 0], ["Ni", "4d", 0, 0.5, 0.25], ["B", "4e", 0, 0, 0.3562], ["C", "2b", 0, 0, 0.5]], "relaxed_in": "HSE06", "starting_structure": "a calculated one from the Materials Project"}, "notes_on_the_results": {"notes": ["The DFT code strained the relaxed crystal in HSE06. Its largest moment is 0.19 μB. Its stresses are corrected for a coarse k-mesh by runs of r²SCAN. r²SCAN has next to no gap there, so a second coarse mesh checks that correction.", "Elastic constants in GPa (atoms relaxed under strains of about 2%, x along a and y in the plane of a and b): C₁₁ = 295, C₁₂ = 155, C₁₃ = 156, C₃₃ = 268, C₄₄ = 65.7, C₆₆ = 133.", "A polycrystal, by Hill's mean: bulk modulus 199 GPa, shear modulus 75.9 GPa, Young's modulus 202 GPa, Poisson's ratio 0.33.", "With 486 k-points on the coarse mesh in place of 243, the bulk and shear moduli are 199 and 74.9 GPa, and single strains' stiffnesses move by up to 5%.", "Held at HSE06's lattice and not its own, and with its atoms relaxed, r²SCAN gives a bulk modulus of 206 GPa and a shear modulus of 78.5 GPa."], "on_the_method": {"caveats": ["The DFT code strained the relaxed crystal in HSE06. Its largest moment is 0.19 μB. Its stresses are corrected for a coarse k-mesh by runs of r²SCAN.", "With 486 k-points on the coarse mesh in place of 243, the bulk and shear moduli are 199 and 74.9 GPa, and single strains' stiffnesses move by up to 5%."]}}, "run_times": {"this_calculation": ["r²SCAN relaxation in a fixed cell for the elastic constants, 10 runs (6 atoms, 19×19×19 k-mesh, spin-polarised): from 95 s (3 steps) to 8.2 min (4 steps) on 16 vCPUs, summing to 41 min.", "HSE06 relaxation in a fixed cell for the elastic constants, 7 runs (6 atoms, 243 k-points, spin-polarised): from 2.0 min (5 steps) to 11 min (4 steps) on 16 vCPUs, summing to 31 min.", "r²SCAN single point for the elastic constants, 16 runs (6 atoms): from 9 s (243 k-points) to 27 s (486 k-points, spin-polarised) on 4 vCPUs (Intel Xeon), summing to 4.2 min.", "r²SCAN single point for the elastic constants, 9 runs (6 atoms, 19×19×19 k-mesh): from 9 s to 2.5 min (spin-polarised) on 16 vCPUs (AMD EPYC), summing to 11 min.", "HSE06 single point for the elastic constants, 4 runs (6 atoms, 486 k-points): from 93 s to 17 min (spin-polarised) on 16 vCPUs (AMD EPYC), summing to 31 min.", "Together these used 31 vCPU-hours."]}}